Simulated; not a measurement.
{"formula": "Y4MgNi", "space_group": "C2/c", "property": "relaxed structure and formation energy", "method": {"name": "r²SCAN", "program": "dft", "known_error": "On alloys and other crystals with few anions or none in our tests, it missed measured formation enthalpies by 0.05 eV per atom and volumes by 1.5% on average. Its competing phases and elements may have used any of our builds. Put on one zero, their energies agreed within 0.13 meV per atom in nine of ten, but about one magnetic run in fifty ended in another state."}, "notes": ["A learned potential took the relaxation's first steps, and DFT finished it. No distortion of lower symmetry was looked for, except any that an order of spins or orbitals brings, so the crystal may be unstable against one.", "The hull is built from a list of measured and predicted phases of these elements, in the same method. Most of those were relaxed by a learned potential and then loosely by DFT, which in a few left the potential's cell as it was.", "In our tests the cohesive energies of 22 transition metals missed by 0.4 eV per atom on average, and a compound carries its elements' errors in proportion.", "The states at the Fermi level are averaged over about 0.1 eV.", "A label such as Y1 counts that element's sites, in the structure's order.", "The formation energy is relative to hcp Y (ferromagnetic in r²SCAN, unlike the real metal; the moments lower that metal by about 40 meV per Y atom), hcp Mg and ferromagnetic fcc Ni."], "structure": {"cell": {"a": 8.982, "b": 12.457, "c": 6.184, "beta": 106.15}, "sites": [["Y", "8f", 0.106, 0.1613, 0.0414], ["Y", "8f", 0.2162, 0.4073, 0.3943], ["Mg", "4e", 0, 0.6223, 0.25], ["Ni", "4e", 0, 0.0022, 0.25]], "relaxed_in": "r²SCAN", "before_relaxation": {"source": "a calculated one from the Alexandria database", "space_group": "C2/c", "cell": {"a": 8.991, "b": 12.569, "c": 6.113, "beta": 106.65}, "sites": [["Y", "8f", 0.1064, 0.1646, 0.0439], ["Y", "8f", 0.2173, 0.4088, 0.3904], ["Mg", "4e", 0, 0.62, 0.25], ["Ni", "4e", 0, 0.0013, 0.25]]}}, "values": {"formation_energy_eV_per_atom": -0.092, "energy_above_hull_meV_per_atom": 86, "cohesive_energy_eV_per_atom": 3.9, "band_gap_eV": 0.0, "states_at_fermi_level_per_eV_per_atom": 0.98, "unenhanced_sommerfeld_coefficient_mJ_per_K2_per_mol_of_atoms": 2.32, "density_g_per_cm3": 4.38, "volume_Å3_per_atom": 27.69, "magnetic_order": "none", "dimensions_of_bonding": 3, "is_polar": false, "nearest_neighbours_Å": {"Y–Ni": 2.68, "Y–Mg": 3.23}, "neighbours": {"Y1": "2 Ni at 2.68 and 2.71 Å (70° apart), 2 Mg at 3.23 and 3.45 Å and 8 Y at 3.47 to 3.73 Å", "Y2": "2 Ni at 3.08 and 3.16 Å, 3 Mg (1 at 3.28, 1 at 3.33 and 1 at 3.93 Å) and 8 Y at 3.47 to 3.86 Å", "Mg": "10 Y (8 at 3.23 to 3.45 and 2 at 3.93 Å)", "Ni": "8 Y (4 at 2.68 to 2.71 and 4 at 3.08 to 3.16 Å) and 2 Ni at 3.09 Å"}, "lowest_mixture_of_other_formulas": [{"formula": "Y9Mg4Ni", "space_group": "P6_3/mmc", "share_of_atoms": 0.583, "formation_energy_eV_per_atom": -0.133, "structure_is_by_analogy": true}, {"formula": "Y3Ni", "space_group": "Pnma", "share_of_atoms": 0.333, "formation_energy_eV_per_atom": -0.206, "structure_is_from": "the Materials Project"}, {"formula": "YNi", "space_group": "Pnma", "share_of_atoms": 0.083, "formation_energy_eV_per_atom": -0.374, "structure_is_from": "the Materials Project"}], "energy_above_that_mixture_meV_per_atom": 85}, "notes_on_the_results": {"notes": ["The crystal lies 86 meV per atom above another structure of this formula, one from the Materials Project in space group F-43m. That structure has a formation energy of −0.179 eV per atom and 26.9 Å³ per atom, and is listed with 24 atoms in its primitive cell. On its own mesh of k-points, that structure's gap is zero in r²SCAN.", "No lower state came from starting with parallel or opposed spins."]}, "run_times": {"relaxation_and_ground_state": ["The learned potential PET-OMat, first guess at the structure, which DFT may not use (12 atoms): 9 s on 4 vCPUs (Intel Xeon).", "r²SCAN single point (12 atoms, 30 k-points, spin-polarised): 71 s on 4 vCPUs (Intel Xeon).", "r²SCAN single point, 18 runs (12 atoms): from 10 s (150 k-points, light settings) to 1.7 min (150 k-points, spin-polarised, light settings) on 16 vCPUs (Intel Xeon), summing to 13 min.", "r²SCAN relaxation (12 atoms, 135 k-points, 5 steps): 18 s on 16 vCPUs (Intel Xeon).", "r²SCAN single point with band energies (12 atoms, 150 k-points, bands at 219 k-points): 36 s on 16 vCPUs (Intel Xeon).", "Together these used 3.8 vCPU-hours."]}}